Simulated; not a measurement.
{"formula": "Ba3CoSb2O9", "space_group": "P6_3/mmc", "property": "band gap and magnetic moments under pressure", "method": {"name": "r²SCAN+U (U = 2.3 eV on Co), from cells of slightly less and more volume with the shape and atoms relaxed, at 0 K", "program": "dft", "known_error": "In our tests of r²SCAN on nine mostly stiff crystals without moments, the gap's dE/d ln V was on average 1.0 eV from the measured one and its dE/dP 7 meV per GPa, though a soft crystal's error per GPa can be many times that, and those tests say nothing of a magnet's slopes."}, "notes": ["The slopes leave out spin–orbit coupling, which can change them.", "The remaining notes are on the crystal's structure and ground state.", "In our tests on oxides, the gap in r²SCAN with a U missed measured ones by 0.5 eV on average, and was about as often too wide as too narrow.", "r²SCAN+U can choose the wrong magnetic order, or give one to a crystal that really has none."], "caution": "Some of these results are doubtful; see the notes after them.", "structure": {"cell": {"a": 5.868, "c": 14.514}, "sites": [["Ba", "2b", 0, 0, 0.25], ["Ba", "4f", "1/3", "2/3", 0.0877], ["Co", "2a", 0, 0, 0], ["Sb", "4f", "1/3", "2/3", 0.6518], ["O", "6h", 0.5186, 0.0372, 0.25], ["O", "12k", 0.1696, 0.3392, 0.5844]], "relaxed_in": "r²SCAN+U (U = 2.3 eV on Co)", "starting_structure": "a measured one from the Crystallography Open Database"}, "values": {"gap_slope_with_pressure_meV_per_GPa": 8.9, "gap_slope_with_log_volume_eV": -1.02, "least_direct_gap_slope_with_log_volume_eV": -0.99, "log_moment_slope_with_log_volume": 0.02, "hydrostatic_bulk_modulus_GPa": 114}, "ground_state": {"method": "r²SCAN+U", "program": "dft", "energy_above_hull_meV_per_atom": 0, "band_gap_eV": 2.85, "band_gap_with_spin_orbit_eV": 2.85, "magnetic_order": "antiferromagnetic"}, "notes_on_the_results": {"notes": ["With 2% less and more volume (steps of 0.02 in ln V), and the shape and atoms relaxed, in the same magnetic order, the pressure changes by +2.40 and −2.18 GPa, which is a bulk modulus of 114 GPa. Each 1% of volume changes a by 0.35% and c by 0.30%.", "The r²SCAN+U gap changes by +21 meV when squeezed and by −20 meV when stretched, so dE/d ln V is −1.02 eV and dE/dP is 8.9 meV per GPa.", "The least direct gap changes by +20 meV when squeezed and by −19 meV when stretched, so its dE/d ln V is −0.99 eV and its dE/dP is 8.7 meV per GPa.", "The integral of the spin density's size, which is 0.20 μB per atom, changes by −0.03% when squeezed and by +0.03% when stretched, so d ln m/d ln V is 0.02.", "A slope of under 1 eV in the volume is within the method's error, so even its sign is unsure."]}, "run_times": {"this_property": ["r²SCAN+U relaxation in a fixed cell, 6 runs (60 atoms, 48 k-points, spin-polarised): from 66 s (4 steps) to 2.6 min (5 steps) on 16 vCPUs, summing to 11 min.", "r²SCAN+U single point with band energies, 3 runs (60 atoms, 48 k-points, bands at 37 k-points, spin-polarised): 68 s to 1.7 min each on 16 vCPUs (AMD EPYC), summing to 4.0 min.", "Together these used 3.9 vCPU-hours."]}}